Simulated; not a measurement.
{"formula": "Tb2Ni12As7", "space_group": "P-6", "property": "Bader charges", "method": {"name": "r²SCAN, with Bader's analysis of the density", "program": "our DFT code", "known_error": "In our tests on ten compounds of lanthanides with 4f in the core, our DFT code's charge on the lanthanide was 0.03 to 0.08 e higher than VASP's, and no other element's differed by more."}, "notes": ["Sites are numbered by element in the order of the structure's list, and are given only where an element's atoms differ by 0.05 e or more.", "A Bader charge is not an oxidation state: in a salt it's usually smaller, and in an alloy it also counts how the atoms share the space.", "Our own script averages the atoms' charges, and gives any maximum of the density on a bond between two like atoms of a non-metal or metalloid to those atoms.", "Electrons between the atoms, as in an electride, count as an atom's unless the density has a maximum there.", "The remaining notes are on the crystal's structure and ground state.", "Tb is calculated as trivalent, with its 4f electrons held in the core, so their moment and levels are left out. Its PAW file is pslibrary's, regenerated with an added f projector that was set by agreement with VASP."], "values": {"mean_charges_e": {"Tb": 1.6, "Ni": 0.04, "As": -0.52}, "charges_of_unlike_sites_e": {"Ni1": -0.07, "Ni2": 0.03, "Ni3": -0.05, "Ni4": 0.25, "As1": -0.27, "As2": -0.55, "As3": -0.58}, "mean_basin_volumes_Å3": {"Tb": 15.7, "Ni": 11.6, "As": 16.4}}, "structure": {"cell": {"a": 9.288, "c": 3.813}, "sites": [["Tb", "1a", 0, 0, 0], ["Tb", "1d", "1/3", "2/3", 0.5], ["Ni", "3j", 0.103, 0.3915, 0], ["Ni", "3j", 0.3879, 0.2051, 0], ["Ni", "3k", 0.0432, 0.7592, 0.5], ["Ni", "3k", 0.5528, 0.1237, 0.5], ["As", "1e", "2/3", "1/3", 0], ["As", "3j", 0.0711, 0.6233, 0], ["As", "3k", 0.2614, 0.0355, 0.5]], "relaxed_in": "r²SCAN", "starting_structure": "a calculated one from the Materials Project"}, "ground_state": {"method": "r²SCAN", "program": "our DFT code", "energy_above_hull_meV_per_atom": 0, "magnetic_order_without_4f_moments": "none"}, "run_times": {"this_property": ["Our DFT code, r²SCAN single point with Bader charges (21 atoms, 351 k-points): 68 s on 16 vCPUs (AMD EPYC)."]}}